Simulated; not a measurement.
{"formula": "SrMnRhP2", "space_group": "I-4m2", "property": "altermagnetism and spin splitting", "method": {"name": "r²SCAN", "program": "dft", "known_error": "Its classing of a given order agreed with a second analysis for all 137 antiferromagnets in our tests, so it is as sure as the calculated order and structure."}, "notes": ["In the calculated order, spins are opposed in half of the Mn–Mn pairs at 3.95 Å and in all at 5.58 Å. The real crystal's pattern can be another.", "The remaining notes are on the crystal's structure and ground state.", "r²SCAN can give a metal moments that are too large, or that the real one lacks, and can choose the wrong order."], "caution": "The crystal's structure or ground state is in some doubt; see the notes after the results.", "structure": {"cell": {"a": 3.949, "c": 11.852}, "sites": [["Sr", "2a", 0, 0, 0], ["Mn", "2c", 0, 0.5, 0.25], ["Rh", "2d", 0, 0.5, 0.75], ["P", "4e", 0, 0, 0.3581]], "relaxed_in": "r²SCAN", "starting_structure": "a calculated one from the Open Quantum Materials Database"}, "values": {"is_altermagnet": false, "largest_spin_moment_within_a_sphere_μB": 3.07}, "ground_state": {"method": "r²SCAN", "program": "dft", "energy_above_hull_meV_per_atom": 74, "magnetic_order": "antiferromagnetic"}, "notes_on_the_results": {"notes": ["It isn't an altermagnet, since a translation takes one spin's atoms to the other's, which makes the two spins' bands the same at every k-point. None of the orders that were searched is one.", "The remaining notes are on the crystal's structure and ground state.", "In its magnetic order, a distortion strains the crystal by up to 0.6% and shifts atoms by up to 0.02 Å, which is averaged out in the structure that is given."]}}